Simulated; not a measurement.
{"formula": "HfTi2Ni3PdAs4", "space_group": "Pm", "property": "band gap", "method": {"name": "HSE06, without phonons or spin–orbit coupling, but for the values that name the coupling", "program": "dft", "known_error": "In our tests HSE06 closed several narrow gaps, of up to 0.3 eV, and an optical one of 0.75 eV. A zero can also be false where the real crystal has a lower symmetry."}, "values": {"band_gap_eV": 0.0, "band_gap_with_spin_orbit_eV": 0.0}, "structure": {"cell": {"a": 6.325, "b": 3.744, "c": 7.161, "beta": 90.45}, "sites": [["Hf", "1a", 0, 0, 0], ["Ti", "1a", 0.4963, 0, 0.8598], ["Ti", "1b", 0.9304, 0.5, 0.379], ["Ni", "1a", 0.0793, 0, 0.6308], ["Ni", "1a", 0.6097, 0, 0.2467], ["Ni", "1b", 0.8335, 0.5, 0.7448], ["Pd", "1b", 0.3165, 0.5, 0.1266], ["As", "1a", 0.2219, 0, 0.3366], ["As", "1a", 0.7, 0, 0.5624], ["As", "1b", 0.2245, 0.5, 0.7763], ["As", "1b", 0.7072, 0.5, 0.0618]], "relaxed_in": "r²SCAN", "starting_structure": "a calculated one from the Open Quantum Materials Database"}, "ground_state": {"method": "r²SCAN", "program": "dft", "energy_above_hull_meV_per_atom": 27, "band_gap_eV": 0.0, "band_gap_with_spin_orbit_eV": 0.0, "magnetic_order": "none"}, "notes_on_the_results": {"notes": ["The valence and conduction bands overlap, by at least 0.42 eV.", "When HSE06 is made self-consistent with spin–orbit coupling, any gap is still under 0.05 eV."]}, "run_times": {"this_property": ["HSE06 single point with band energies (11 atoms, 105 k-points, bands at 16 k-points): 80 s on 16 vCPUs (Intel Xeon).", "HSE06+SOC single point with band energies (11 atoms, 105 k-points, bands at 4 k-points): 3.3 min on 32 vCPUs (AMD EPYC).", "Together these used 2.1 vCPU-hours."]}}